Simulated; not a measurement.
{"material": "amorphous SiO₂/largely crystalline HfO₂ with an oxide layer of Sn, at 3.6×10¹⁴ cations/cm²", "family": "thinner and thicker dipole layers between amorphous silica and largely crystalline hafnia", "design": {"dopant": "Sn", "codopant": null, "share": 50, "cations": 4}, "added_cations_1e14_per_cm2": {"Sn": 3.63}, "method": "Learned potentials made this structure. NEP89 quenched the two films, and PET-MAD relaxed them, and then, with every mass set to 25 u, melted the middle of the stack at 5000 K, held it at 3200 K for 4.5 ps, cooled it to 1400 K in 9 ps and then to 100 K, and relaxed it. r²SCAN at 500 eV (PAW, Γ point, dipole correction) then relaxed it for up to 12 steps, towards 0.12 eV/Å. Atoms tagged 0 stayed where the potentials put them, and those tagged 2 moved as one body. The undoped stacks' and crystalline oxides' values were calculated beforehand in the DFT code, with the same PAW files. A threshold shift is the vacuum step of a blank, which is the same stack with a layer of HfO₂, less this stack's. The blank's layer has as many cations as this one. What HSE06 adds to the blank is taken from a blank with eight. No cell was tested for whether bonds still join the silica to the hafnia.", "check_against_measurements": "At this dose the method failed its check. With La, Al and Y, mean shifts from the blank were 0.165 V off, where predicting no shift gives 0.166, though the three came out in the measured order. From the stack with no layer, which wasn't the check's zero, they were 0.05 V off. The measured values were interpolated or scaled from other doses, and the other elements and quantities are unchecked at this one. No measured shift was compared for Sn.", "limits": "There is no silicon channel, gate metal or fixed charge, and the layer was put at the interface by hand. The potentials have no explicit long-range electrostatics. PET-MAD's energies favour large dipoles more than r²SCAN's do, so it probably exaggerates differences between layers. The slab's free faces can set its gap. The melt's height is fixed by an assumed volume for each oxide, which the added thickness mostly repeats.", "note": "This is one small glass. Its step scatters from glass to glass by 0.6 to 1.2 V, depending on the layer, so only the mean of many is a prediction. A state's shares are as the DFT code divides it among the atoms, and another division would give other shares.", "zero_of_the_shifts": "The blank only adds HfO₂ to HfO₂, which should shift nothing, yet its vacuum step lies 0.21 ± 0.05 V from that of the stack with no layer, for an unknown cause. So the zero of these shifts is unsure by about that much, and those from the blank were mostly more negative than the measured ones. This layer's mean shift is negative from the blank and positive from the stack with no layer, so the calculation doesn't show which way it moves a threshold.", "threshold_shift_of_all_cells_V": {"mean": -0.082, "standard_error": 0.066, "cells": 118, "mean_from_the_stack_with_no_layer": 0.111}, "r2SCAN": {"vacuum_step_hafnia_less_silica_eV": 0.095, "slab_gap_eV": 0.364, "highest_filled_state_shares": {"Si": 0.0, "O": 0.94, "Hf": 0.05, "Sn": 0.0}, "lowest_empty_state_shares": {"Si": 0.04, "O": 0.55, "Hf": 0.0, "Sn": 0.4}, "threshold_shift_V": -1.355, "largest_force_left_eV_per_angstrom": 1.673, "dopants": {"Sn": {"effective_coordination_number": 4.45, "oxygen_bond_angstrom": 2.018, "share_of_its_oxygens_on_Si": 0.67, "share_of_its_oxygens_on_Hf": 0.47}}, "Si_O_Si_bridges": 41, "oxygens_on_one_Si": 14, "O_O_bonds": 0}, "structure_from_the_learned_potentials": {"cell_angstrom": [10.5, 10.5, 28.0], "elements": "Si O Si O O O O O O Si O O O O Si Si O Si O Si O O O O Si O Si Si O O Si O O Si Si Si O O O Si O Si O O O Si Si Si Si O O O O O O O O O O O Si Si O O Si O O Si O O O O O O O Hf Hf O O Hf O O O Hf O O Hf O Hf O O Hf O Hf O O Hf Hf O O Hf O O Hf O O O O Hf Hf Hf O O O O O Hf O Hf O O O O O O O O Hf Hf O O O Hf Hf Hf O O O O O O Hf Hf O Sn O O O Sn O O Sn Sn O O O", "tags": "000101000011010100011110011110011111011001010010000110010001110111100011112121111121212121212111112212112121222211122122222112111221221212221222111111111111", "positions_angstrom": [[9.522, 5.212, 6.46], [1.116, 10.161, 7.67], [8.882, 2.516, 6.453], [2.408, 7.198, 14.697], [2.77, 6.05, 5.627], [7.022, 0.999, 12.965], [8.828, 3.955, 5.676], [6.67, 3.954, 9.026], [2.35, 8.626, 5.745], [1.227, 9.735, 6.08], [5.081, 7.885, 10.329], [7.57, 6.787, 10.695], [7.623, 1.512, 6.186], [3.414, 9.482, 11.81], [9.323, 7.994, 6.399], [3.285, 4.433, 9.221], [2.025, 3.406, 5.365], [4.542, 7.228, 8.91], [2.175, 1.933, 7.415], [5.972, 2.163, 12.512], [8.395, 0.803, 10.768], [0.114, 1.137, 9.251], [1.436, 2.094, 17.05], [5.944, 7.46, 8.092], [6.15, 8.318, 6.712], [3.539, 8.944, 17.05], [9.619, 5.969, 14.067], [10.475, 8.115, 9.457], [2.748, 0.435, 9.624], [8.635, 5.38, 7.827], [1.447, 2.0, 5.958], [6.9, 9.176, 11.668], [6.111, 2.208, 10.9], [9.591, 9.192, 14.318], [8.947, 5.967, 10.953], [2.462, 2.298, 15.846], [1.71, 0.561, 5.237], [4.203, 3.126, 9.455], [5.993, 6.852, 12.735], [3.375, 7.465, 6.196], [9.518, 6.581, 5.617], [7.858, 10.434, 12.072], [7.717, 8.217, 6.292], [4.176, 5.757, 9.504], [3.365, 7.484, 7.821], [2.111, 4.739, 6.341], [2.207, 9.906, 10.832], [8.258, 4.146, 8.802], [6.875, 0.624, 7.352], [3.033, 4.495, 7.636], [9.944, 7.774, 7.905], [9.092, 9.854, 12.924], [2.158, 1.945, 14.335], [5.924, 9.937, 6.804], [8.842, 2.826, 8.051], [9.494, 9.275, 9.929], [4.935, 7.755, 5.74], [0.576, 4.932, 6.839], [10.242, 9.147, 5.711], [1.443, 8.678, 9.996], [9.186, 0.279, 9.453], [5.735, 2.688, 9.439], [5.98, 1.523, 8.344], [10.2, 6.782, 10.331], [6.346, 7.681, 11.36], [8.909, 4.496, 10.236], [0.473, 5.224, 14.528], [1.67, 0.915, 8.568], [10.326, 1.927, 6.081], [8.086, 10.448, 8.197], [1.919, 4.24, 10.012], [1.446, 0.467, 11.855], [3.736, 1.62, 16.688], [1.353, 1.1, 19.207], [1.356, 4.679, 22.758], [2.048, 8.818, 15.648], [8.362, 6.124, 21.228], [10.076, 3.96, 17.106], [8.521, 8.89, 18.515], [10.161, 7.726, 18.606], [4.805, 5.33, 15.089], [1.349, 6.449, 19.127], [6.604, 2.289, 20.752], [10.164, 2.313, 18.403], [1.35, 2.236, 22.695], [3.092, 6.153, 17.227], [3.105, 3.532, 22.334], [1.22, 8.573, 17.688], [6.606, 3.539, 22.339], [6.668, 3.953, 16.985], [4.859, 9.93, 22.755], [2.928, 2.309, 18.627], [10.103, 7.531, 20.737], [3.174, 7.691, 18.592], [8.268, 1.096, 19.113], [4.873, 8.924, 19.051], [8.157, 10.445, 17.192], [4.882, 10.371, 17.463], [6.609, 10.258, 20.941], [8.362, 9.936, 22.752], [6.595, 2.562, 18.563], [3.109, 5.003, 20.943], [2.838, 4.571, 12.64], [6.617, 7.828, 18.604], [10.106, 10.258, 20.931], [2.582, 4.007, 15.962], [3.104, 2.282, 20.747], [8.583, 9.495, 15.513], [4.86, 0.873, 21.232], [10.109, 8.785, 22.321], [1.357, 0.87, 21.22], [10.098, 2.285, 20.741], [1.566, 3.823, 18.864], [0.575, 9.698, 14.684], [8.353, 6.356, 19.087], [8.358, 2.243, 22.704], [4.86, 6.121, 21.231], [6.519, 1.188, 17.104], [3.111, 8.784, 22.325], [6.62, 7.537, 20.746], [3.113, 7.53, 20.742], [3.111, 10.254, 20.934], [4.853, 4.682, 22.763], [8.229, 5.453, 14.904], [6.416, 9.175, 17.095], [1.359, 7.488, 22.69], [4.756, 1.109, 19.1], [1.224, 5.11, 17.421], [8.362, 5.08, 17.408], [8.369, 7.493, 22.703], [6.608, 5.009, 20.949], [6.457, 3.6, 13.098], [8.357, 0.877, 21.226], [1.358, 6.116, 21.224], [5.005, 5.198, 17.248], [4.852, 2.239, 22.708], [4.651, 3.634, 18.5], [4.864, 7.489, 22.701], [8.358, 4.687, 22.759], [10.108, 5.003, 20.938], [4.895, 6.393, 19.028], [6.614, 8.786, 22.331], [10.105, 3.533, 22.33], [1.36, 9.93, 22.745], [1.274, 3.536, 11.812], [9.59, 1.219, 16.925], [6.639, 6.44, 17.139], [4.478, 1.782, 12.912], [2.664, 5.324, 14.384], [3.41, 9.979, 14.82], [8.35, 3.608, 18.82], [3.023, 0.476, 13.198], [6.423, 5.342, 13.937], [10.075, 6.417, 17.125], [9.189, 5.604, 12.513], [9.687, 7.569, 14.117]]}, "structure_after_r2SCAN": {"cell_angstrom": [10.5, 10.5, 28.0], "elements": "Si O Si O O O O O O Si O O O O Si Si O Si O Si O O O O Si O Si Si O O Si O O Si Si Si O O O Si O Si O O O Si Si Si Si O O O O O O O O O O O Si Si O O Si O O Si O O O O O O O Hf Hf O O Hf O O O Hf O O Hf O Hf O O Hf O Hf O O Hf Hf O O Hf O O Hf O O O O Hf Hf Hf O O O O O Hf O Hf O O O O O O O O Hf Hf O O O Hf Hf Hf O O O O O O Hf Hf O Sn O O O Sn O O Sn Sn O O O", "tags": "000101000011010100011110011110011111011001010010000110010001110111100011112121111121212121212111112212112121222211122122222112111221221212221222111111111111", "positions_angstrom": [[9.522, 5.212, 6.46], [1.116, 10.161, 7.67], [8.882, 2.516, 6.453], [1.921, 7.547, 13.911], [2.77, 6.05, 5.627], [6.935, 1.094, 12.944], [8.828, 3.955, 5.676], [6.67, 3.954, 9.026], [2.35, 8.626, 5.745], [1.227, 9.735, 6.08], [4.976, 7.948, 10.3], [7.535, 6.924, 10.688], [7.623, 1.512, 6.186], [3.179, 9.499, 11.918], [9.323, 7.994, 6.399], [3.273, 4.369, 9.22], [2.025, 3.406, 5.365], [4.542, 7.228, 8.91], [2.175, 1.933, 7.415], [5.873, 2.246, 12.491], [8.35, 0.923, 10.696], [0.144, 1.122, 9.299], [0.699, 2.302, 16.416], [5.944, 7.46, 8.092], [6.15, 8.318, 6.712], [2.239, 9.368, 17.164], [9.287, 6.134, 14.128], [10.406, 8.155, 9.464], [2.8, 0.43, 9.58], [8.635, 5.38, 7.827], [1.447, 2.0, 5.958], [6.705, 9.364, 11.513], [6.077, 2.205, 10.89], [9.249, 9.363, 14.198], [8.891, 6.046, 10.967], [1.945, 2.47, 15.494], [1.71, 0.561, 5.237], [4.229, 3.103, 9.423], [5.885, 7.042, 12.679], [3.375, 7.465, 6.196], [9.518, 6.581, 5.617], [7.721, 10.557, 11.96], [7.717, 8.217, 6.292], [4.076, 5.756, 9.536], [3.365, 7.484, 7.821], [2.111, 4.739, 6.341], [2.183, 10.004, 10.789], [8.258, 4.146, 8.802], [6.875, 0.624, 7.352], [3.033, 4.495, 7.636], [9.944, 7.774, 7.905], [8.97, 9.85, 12.678], [1.95, 2.071, 13.896], [5.924, 9.937, 6.804], [8.842, 2.826, 8.051], [9.414, 9.305, 9.93], [4.935, 7.755, 5.74], [0.576, 4.932, 6.839], [10.242, 9.147, 5.711], [1.345, 8.81, 10.047], [9.158, 0.31, 9.437], [5.757, 2.689, 9.421], [5.98, 1.523, 8.344], [10.172, 6.822, 10.332], [6.278, 7.806, 11.302], [8.838, 4.568, 10.261], [0.115, 5.355, 14.722], [1.67, 0.915, 8.568], [10.326, 1.927, 6.081], [8.086, 10.448, 8.197], [1.965, 3.831, 10.068], [1.642, 0.886, 11.745], [3.061, 1.66, 16.344], [0.566, 1.1, 18.762], [0.526, 4.597, 22.364], [1.339, 8.732, 15.462], [7.531, 6.042, 20.834], [9.266, 3.912, 16.781], [7.67, 8.804, 18.104], [9.28, 7.63, 18.234], [4.294, 5.545, 14.72], [0.598, 6.403, 18.678], [5.774, 2.206, 20.358], [9.447, 2.318, 18.065], [0.519, 2.153, 22.302], [2.251, 6.442, 16.481], [2.274, 3.449, 21.941], [0.1, 8.392, 17.053], [5.776, 3.456, 21.945], [5.824, 3.886, 16.579], [4.029, 9.848, 22.361], [2.154, 2.272, 18.268], [9.272, 7.449, 20.343], [2.4, 7.645, 18.274], [7.301, 0.951, 18.728], [4.137, 8.776, 18.594], [7.357, 10.408, 16.838], [4.098, 10.305, 17.005], [5.779, 10.176, 20.548], [7.531, 9.854, 22.359], [5.777, 2.434, 18.197], [2.279, 4.92, 20.549], [2.494, 4.677, 12.703], [5.835, 7.767, 18.182], [9.275, 10.175, 20.537], [2.374, 4.087, 15.696], [2.273, 2.199, 20.353], [7.98, 9.645, 15.098], [4.029, 0.79, 20.839], [9.278, 8.703, 21.927], [0.526, 0.787, 20.826], [9.267, 2.203, 20.347], [0.824, 3.786, 18.447], [0.196, 10.013, 14.557], [7.504, 6.284, 18.723], [7.527, 2.161, 22.31], [4.029, 6.038, 20.837], [5.752, 1.152, 16.636], [2.28, 8.701, 21.931], [5.789, 7.454, 20.352], [2.282, 7.447, 20.348], [2.28, 10.172, 20.54], [4.023, 4.6, 22.369], [7.819, 5.59, 14.75], [5.632, 9.094, 16.62], [0.528, 7.406, 22.296], [3.986, 1.021, 18.686], [0.366, 5.082, 16.981], [7.532, 4.976, 17.115], [7.538, 7.41, 22.309], [5.778, 4.927, 20.555], [6.158, 3.728, 13.048], [7.526, 0.794, 20.832], [0.528, 6.034, 20.83], [4.18, 5.064, 16.89], [4.021, 2.156, 22.314], [3.872, 3.575, 18.2], [4.034, 7.407, 22.307], [7.528, 4.604, 22.366], [9.277, 4.921, 20.545], [3.954, 6.269, 18.576], [5.784, 8.704, 21.937], [9.274, 3.45, 21.937], [0.529, 9.848, 22.352], [1.971, 2.943, 11.933], [8.865, 1.13, 16.71], [5.821, 6.346, 16.748], [4.331, 1.806, 12.77], [2.231, 5.705, 14.374], [3.158, 9.885, 15.003], [7.525, 3.484, 18.469], [3.107, 0.365, 13.367], [6.037, 5.496, 13.866], [9.177, 6.286, 16.796], [9.109, 5.791, 12.545], [9.565, 7.725, 14.272]]}, "run_times": ["melt and quench of 2 cells with the learned potential PET-MAD, 64 runs (156 atoms): 2,024 to 5,084 s each on 4 vCPUs (AMD EPYC, Intel Xeon).", "r²SCAN relaxation, 128 runs (156 atoms): 91 to 918 s each on 16 vCPUs (AMD EPYC, Intel Xeon).", "HSE06 single point, 4 runs (156 atoms): 401 to 711 s each on 16 vCPUs (AMD EPYC, Intel Xeon)."]}